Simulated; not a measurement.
{"material": "rutile TiO₂ with 1 Al for Ti and 1 F for O in 8 formula units, in the lowest arrangement found, as a (101) film clamped to the lattice of MoO₂", "wanted": "its permittivity, soft modes and gap, as a capacitor's dielectric", "series": ["rutile TiO₂ with 1 Al for Ti in 8 formula units, made neutral, in the lowest arrangement found, as a (101) film clamped to the lattice of MoO₂: what makes it neutral changes", "rutile TiO₂ with 1 Al for Ti and 1 F for O in 8 formula units, in the lowest arrangement found, as a (hkl) film clamped to the lattice of MoO₂: the film's plane changes", "rutile TiO₂ with 1 Al for Ti and 1 F for O in 8 formula units, in the lowest arrangement found, as a (101) film clamped to the lattice of an electrode: the electrode changes"], "method": "Plane-wave PAW DFT in VASP 6.6.1 (a patched build, r10), at 0 K and without spin, in a neutral periodic cell, Ti₇AlO₁₅F. It has a cutoff of 600 eV, mostly the GW potentials, a correction for Pulay stress, and 16 k-points, moved a quarter of a step off Γ. The learned potential PET-MAD relaxed all 5 distinct arrangements of the added and missing atoms, and the film keeps the stress-free cell's. It then searched for distortions from 33 shaken starts, and PBEsol relaxed its lowest 3 minima and went on from the lowest. The arrangements had two searches, of which the second and longer favoured symmetric ones, and replaced the first only if PBEsol put it 3 meV per formula unit lower. Each functional relaxed the atoms and the lattice itself, and went on downhill wherever a vibration at Γ was unstable, alone or with a strain, whose stiffness was taken from the learned potential. So only distortions with this cell's period were tried. The film is a bulk cell with no surfaces, which can stretch and shear out of its plane. Its strain is counted from the stress-free cell's lattice in the same functional, with the shear that its dopants' order gives it, and is positive in tension. The electrode gives only its lattice, which is relaxed in that functional without spin, in a cell that lets its Mo atoms pair. The misfit is between the two crystals' lattices, each averaged to its ideal phase's symmetry. Force constants are by central differences: along all 69 directions in PBEsol, and along the soft and polar ones (20 in r²SCAN+rVV10 and 15 in the LDA) in the others, with PBEsol's between the rest. Optical permittivities and Born charges are by perturbation theory, which VASP doesn't have for meta-GGAs. So each permittivity that is labelled r²SCAN+rVV10 has that functional's structure and forces, but PBEsol's optical part and Born charges on that structure. For fields of 1 MV/cm, the atoms are relaxed at fixed strain under the field's forces on their zero-field Born charges, with the symmetry that the field leaves. Gaps are on a finer mesh through Γ. A hybrid's is for the r²SCAN+rVV10 structure, as PBEsol's gap there plus the hybrid's change from it on a coarse mesh. The dielectric-dependent hybrid is PBE0 with its share of exact exchange set to 1 over PBEsol's mean optical permittivity there.", "definitions": "Permittivities are relative and at fixed strain, for one domain with classical ions at 0 K, and have no part from moving walls, hopping defects or carriers. a, b and c are the conventional axes of the ideal rutile structure, as this cell deforms them. Where it shears them, values along a, b and c are along the three perpendicular directions that lie nearest to them. A mean is a third of the trace. A numerical range is for every force constant being 0.1 eV/Å² stiffer or softer, and a permittivity is given as over a value where a direction that carries a dipole is too flat to resolve. The permittivity between two fields is the change in electric displacement over the change in field, each applied to the relaxed cell. An axis's soft mode is the lowest transverse vibration that gives at least a tenth of the ions' permittivity along it, or else the one that gives most. Where several give about a tenth, a slight change in the forces can change which that is. Even with no strain, a film's plane can split equal vibrations, and so their share. A negative frequency is an imaginary one. A polar distortion is one that allows a polarisation which the ions on their ideal sites wouldn't, and may be only a dopant's off-centring. Shifts are from the nearest ideal sites, less the anions' mean shift. Their polarisation has no part from the electrons, and includes that of the atoms that move around a dopant or vacancy, which isn't ferroelectricity. Space groups hold within 0.012 Å, and coordinations are Hoppe's effective ones. A cell's framework is the bonds of the cations on Ti's sites, up to 1.3 times each one's mean length. The cell counts as its phase while it keeps most of the ideal framework's bonds, gains few others, and keeps roughly its shape, so it may be tilted, distorted, or rebuilt around a dopant.", "known_errors": ["Against measurements, where the first method is judged by marks that were set beforehand. In these checks alone, a cell with any polar distortion counts as having a 1/ε of 0, since none of the measured crystals is ferroelectric.", "1/ε of rutile, anatase, SnO₂ and GeO₂ at room temperature, in r²SCAN+rVV10, PBEsol and the LDA: 7 values are off by a mean 27%, 31% and 21%, or with signs −23%, −31% and −19% (mark 20%). That misses.", "1/ε of rutile, titanates and BaZrO₃ under 50 K, in r²SCAN+rVV10, PBEsol and the LDA: 6 values are off by a mean 32%, 49% and 31%, or with signs −27%, −49% and −2.7% (mark 20%). That misses.", "1/ε between undoped oxides or their axes, in r²SCAN+rVV10, PBEsol and the LDA: 20 changes are off by 23%, 24% and 26% of their mean size (mark 50%); the sign is right in 20, 20 and 20 of 20 (mark 80%). That passes. Scored again afterwards, with each polar cell's own permittivity: 20 changes are off by 24%, 26% and 26% of their mean size; the sign is right in 20, 19 and 20 of 20.", "1/ε with doping or alloying, in rutile, perovskites and MgO, where Al in rutile has only a sign, in r²SCAN+rVV10, PBEsol and the LDA: 7 changes are off by 132%, 122% and 136% of their mean size (mark 50%); the sign is right in 8, 5 and 7 of 10 (mark 80%). That misses. Scored again afterwards, with each polar cell's own permittivity: 7 changes are off by 62%, 72% and 63% of their mean size; the sign is right in 8, 6 and 7 of 10.", "Anatase's soft mode under strain, with no measurement on strained rutile, in r²SCAN+rVV10, PBEsol and the LDA: 3 changes are off by 113%, 121% and 62% of their mean size (mark 50%); the sign is right in 3, 3 and 3 of 3 (mark 100%). That misses.", "SrTiO₃'s permittivity between ±1 MV/cm at room temperature, from a fit that is probably extrapolated, and which of two directions in rutile a field lowers more, in r²SCAN+rVV10, PBEsol and the LDA: 1 value is off by 39%, 54% and 17%, or with signs 39%, 54% and 17% (mark 30%); the sign is right in 1, 1 and 1 of 1 (mark 100%). That misses.", "Undoped oxides' soft modes at room temperature, in r²SCAN+rVV10, PBEsol and the LDA: 11 values are off by a mean 17%, 27% and 15%, or with signs −14%, −27% and −9% (mark 15%). That misses.", "Lattice constants from rutile to RuO₂, IrO₂ and SnO₂, in r²SCAN+rVV10, PBEsol and the LDA: 6 changes are off by 10%, 17% and 16% of their mean size (mark 20%); the sign is right in 6, 6 and 6 of 6 (mark 100%). That passes.", "Undoped oxides' lattice constants at room temperature, in r²SCAN+rVV10, PBEsol and the LDA: 12 values are off by a mean 0.2%, 0.3% and 1.2%, or with signs −0.2%, −0.3% and −1.2% (mark 0.5%). That passes.", "Undoped oxides' optical permittivity, which for the first method is PBEsol's on its structure, in r²SCAN+rVV10, PBEsol and the LDA: 7 values are off by a mean 15%, 16% and 15%, or with signs 15%, 16% and 15% (mark 10%). That misses.", "Undoped oxides' gaps, mostly optical ones, in HSE06, the dielectric-dependent hybrid, r²SCAN+rVV10, PBEsol and the LDA: 18 values are off by a mean 8%, 6%, 29%, 42% and 40%, or with signs −2.6%, 3.0%, −29%, −42% and −40% (mark 10%); 11 changes are off by 38%, 20%, 38%, 48% and 43% of their mean size (mark 50%); the sign is right in 10, 11, 10, 9 and 10 of 11 (mark 80%). That passes.", "Undoped rutile TiO₂ is much too soft here. Its permittivity in r²SCAN+rVV10 is about 270 along a and 440 along c, against a measured 90 and 167 at room temperature, and 115 and 251 at 4 K (Samara and Peercy). So it probably turns polar too readily with strain or dopants. In PBEsol even the stress-free crystal distorts, by its vibration at (½, ½, ¼), which the real one doesn't.", "A ferroelectric cell's permittivity is that of one frozen domain. So a dopant or strain that makes it more polar can lower it here, and yet raise it at room temperature, by bringing the Curie point nearer. No such permittivity has a check against measurements.", "A finer k-mesh moved a soft mode's force constant by up to 0.1 eV/Å² in rutile, anatase and SrTiO₃, which is about 3% of a permittivity of 100, and 30% of one of 1,000. Equivalent axes can differ by as much. Four cases were repeated whole on finer meshes, which moved their gaps by under 1%.", "In the first 63 repeats in Quantum ESPRESSO, with other potentials, PBEsol's 1/ε differed by a median 3%. Soft crystals differed more: KTaO₃'s permittivity was about 330 here and 2,500 there, and BaO's 109 and 75.", "A doped cell is one arrangement, and not an average over them. So the arrangement, and the cell's shape, can decide the sign of a change, and of a trend with the share.", "The learned potential slightly favours polar forms. Of the first 135 cells that were searched again from another seed, two ended lower, by 1 and 4 meV per formula unit. "], "doubts": ["Some of these results are doubtful; see the notes after them."], "static_permittivity_normal_to_the_film": {"r²SCAN+rVV10": 114, "PBEsol": 94.4}, "mean_static_permittivity": {"r²SCAN+rVV10": 155, "PBEsol": 115}, "principal_static_permittivities": {"r²SCAN+rVV10": [76.9, 175, 213], "PBEsol": [38.1, 113, 196]}, "optical_permittivity_along_a_b_c": {"PBEsol on the r²SCAN+rVV10 structure": [5.59, 5.86, 7.14], "PBEsol": [5.54, 5.77, 7.08]}, "normal to the film": {"static_permittivity's_numerical_range": {"r²SCAN+rVV10": [107, 123], "PBEsol": [89.6, 100]}, "permittivity_between_fields_of_±1_MV_per_cm": {"r²SCAN+rVV10": 109, "PBEsol": 96.5}, "polarisation_gained_in_each_field_uC_per_cm2": {"r²SCAN+rVV10": [8.3, 10.88], "PBEsol": [7.49, 9.42]}, "energy_stored_in_each_field_J_per_cm3": {"r²SCAN+rVV10": [3.85, 5.44], "PBEsol": [3.62, 4.88]}}, "soft_mode_along_a_b_c_per_cm": {"r²SCAN+rVV10": [61, 61, 81], "PBEsol": [56, 56, 56]}, "its_share_of_the_ions'_permittivity": {"r²SCAN+rVV10": [0.11, 0.69, 0.44], "PBEsol": [0.35, 0.45, 0.23]}, "the_cell's_lowest_and_highest_optical_vibration_per_cm": {"PBEsol": [56, 783]}, "gap_eV": {"r²SCAN+rVV10": 2.61, "PBEsol": 2.31, "HSE06": 3.81, "dielectric-dependent hybrid": 3.72}, "dielectric-dependent_hybrid's_share_of_exact_exchange": 0.161, "space_group": {"r²SCAN+rVV10": "P1, whose arrangement is itself polar", "PBEsol": "P1, whose arrangement is itself polar", "LDA": "P1, whose arrangement is itself polar"}, "a_b_c_A": {"r²SCAN+rVV10": [4.633, 4.848, 2.907], "PBEsol": [4.649, 4.846, 2.899]}, "angles_deg": {"r²SCAN+rVV10": [89.6, 92.8, 88.9], "PBEsol": [89.3, 92.4, 88.6]}, "volume_per_formula_unit_A3": {"r²SCAN+rVV10": 32.6, "PBEsol": 32.62}, "mean_polar_shift_of_Ti_along_a_b_c_A": {"r²SCAN+rVV10": [-0.006, -0.02, -0.049], "PBEsol": [-0.022, -0.081, -0.056]}, "polarisation_of_the_ions'_shifts_by_formal_charges_uC_per_cm2": {"r²SCAN+rVV10": 8.7, "PBEsol": 17.7}, "as_a_film": {"normal_along_a_b_c": [0.54, -0.01, 0.84], "electrode's_a_c_A": {"r²SCAN+rVV10": [4.848, 2.781], "PBEsol": [4.846, 2.773]}, "strain_of_a_c_that_sets_the_plane_percent": {"r²SCAN+rVV10": [6.07, -5.52], "PBEsol": [5.74, -5.5]}, "mean_stress_in_the_plane_GPa": {"r²SCAN+rVV10": 11.4, "PBEsol": 9.4}, "energy_over_the_stress-free_cell_meV_per_formula_unit": {"r²SCAN+rVV10": 113.9, "PBEsol": 91.1}}, "what_explains_them_in_r²SCAN+rVV10": {"by_element": {"Al": {"mean_bond_A": 1.91, "shortest_bond_A": 1.87, "coordination": 5.8, "largest_shift_A": 0.02, "mean_PBEsol_born_charge_along_a_b_c_e": [3.47, 3.63, 3.85]}, "Ti": {"mean_bond_A": 1.945, "shortest_bond_A": 1.767, "coordination": 5.3, "largest_shift_A": 0.31, "mean_PBEsol_born_charge_along_a_b_c_e": [4.97, 5.3, 6.78]}, "O": {"largest_shift_A": 0.11, "mean_PBEsol_born_charge_along_a_b_c_e": [-2.46, -2.62, -3.3]}, "F": {"largest_shift_A": 0.15, "mean_PBEsol_born_charge_along_a_b_c_e": [-1.37, -1.47, -1.75]}}, "framework's_bonds": {"ideal": 48, "lost": 0, "new": 0}, "valence_edge": {"over_the_mean_potential_at_the_oxygen_cores_eV": 122.51, "elements'_shares": {"O": 0.93, "Ti": 0.06}}, "conduction_edge": {"over_the_mean_potential_at_the_oxygen_cores_eV": 125.12, "elements'_shares": {"Ti": 0.93, "O": 0.07}}}, "changes": {"from": "rutile TiO₂ with 1 Al for Ti and 1 F for O in 8 formula units, in the lowest arrangement found, stress-free", "1000 over the mean static permittivity": {"r²SCAN+rVV10": -4.6, "PBEsol": -0.2, "methods_agree_on_the_sign": "too close to tell"}, "the gap, in eV": {"r²SCAN+rVV10": 0.18, "PBEsol": 0.24, "HSE06": 0.16, "dielectric-dependent hybrid": 0.27, "methods_agree_on_the_sign": "yes"}}, "r²SCAN+rVV10_structure": {"cell_A": [[4.668, 4.904, 0.122], [4.595, -4.792, 0.118], [-4.2, -0.096, -5.917]], "fractional_positions": {"Al": "0.3712 0.8732 0.7448", "Ti": "0.1131 0.6158 0.2652; 0.8993 0.3890 0.7694; 0.2328 0.2353 0.4986; 0.6219 0.1515 0.2715; 0.0442 0.9939 0.9942; 0.7160 0.7579 0.5011; 0.5058 0.5089 0.9929", "O": "0.3706 0.1795 0.7514; 0.3811 0.5683 0.7454; 0.0688 0.7445 0.5079; 0.4437 0.7598 0.5048; 0.1290 0.3122 0.2407; 0.1180 0.9327 0.2502; 0.1918 0.5037 0.9927; 0.8803 0.0668 0.7485; 0.8740 0.6841 0.7546; 0.5543 0.2406 0.4976; 0.9393 0.2533 0.4935; 0.6188 0.4331 0.2552; 0.3145 0.9892 0.9942; 0.6296 0.8157 0.2436; 0.8096 0.4942 0.0035", "F": "0.6722 0.9970 0.9785"}}, "notes_on_the_results": {"doubts": ["In the LDA a vibration that carries a dipole is so soft that the static permittivity normal to the film is uncertain by more than 20%.", "The functionals differ more than twofold on the polarisation of its ions' shifts, so their static permittivities are for different states.", "The dopants have one of several orientations to the film, the same at every strain. In the stress-free cell, PBEsol's permittivity is 134 normal to this plane, and 134 to 155 over the planes that are equivalent without dopants or distortions.", "In r²SCAN+rVV10, PBEsol and the LDA the cell is polar, so its permittivity may be a frozen ferroelectric's, and far from that at room temperature."]}, "run_times": ["a search with the learned potential PET-MAD, 3 runs (12 to 24 atoms): 35 to 174 s each on 16 vCPUs (AMD EPYC).", "a search with the learned potential PET-MAD (24 atoms): 161 s on 32 vCPUs (AMD EPYC).", "PBEsol relaxation in VASP, 11 runs (12 to 24 atoms): 153 to 1,213 s each on 16 vCPUs (AMD EPYC).", "PBEsol forces on displaced atoms in VASP, 20 runs (24 atoms): 520 to 1,284 s each on 16 vCPUs (AMD EPYC, Intel Xeon).", "r²SCAN+rVV10 relaxation in VASP, 5 runs (12 to 24 atoms): 631 to 1,263 s each on 16 vCPUs (AMD EPYC, Intel Xeon).", "PBEsol permittivity and Born charges by perturbation theory in VASP, 3 runs (24 atoms): 864 to 1,085 s each on 16 vCPUs (AMD EPYC).", "r²SCAN+rVV10 forces on displaced atoms in VASP, 16 runs (24 atoms): 533 to 1,399 s each on 16 vCPUs (AMD EPYC, Intel Xeon).", "r²SCAN+rVV10 relaxation under constant forces in VASP, 4 runs (24 atoms): 723 to 1,568 s each on 16 vCPUs (AMD EPYC).", "r²SCAN+rVV10 levels on a fine mesh in VASP (24 atoms): 536 s on 16 vCPUs (AMD EPYC).", "PBEsol relaxation under constant forces in VASP, 2 runs (24 atoms): 425 to 448 s each on 16 vCPUs (Intel Xeon).", "PBEsol levels on a fine mesh in VASP, 3 runs (24 atoms): 283 to 410 s each on 16 vCPUs (AMD EPYC).", "LDA relaxation in VASP, 3 runs (12 to 24 atoms): 377 to 758 s each on 16 vCPUs (AMD EPYC).", "LDA forces on displaced atoms in VASP, 6 runs (24 atoms): 154 to 678 s each on 16 vCPUs (AMD EPYC, Intel Xeon).", "LDA permittivity and Born charges by perturbation theory in VASP (24 atoms): 766 s on 16 vCPUs (AMD EPYC).", "LDA relaxation under constant forces in VASP, 2 runs (24 atoms): 397 to 699 s each on 16 vCPUs (AMD EPYC, Intel Xeon).", "LDA levels on a fine mesh in VASP (24 atoms): 271 s on 16 vCPUs (AMD EPYC).", "HSE06 single point in VASP, 2 runs (24 atoms): 399 to 582 s each on 32 vCPUs (AMD EPYC, Intel Xeon).", "dielectric-dependent hybrid single point in VASP (24 atoms): 537 s on 32 vCPUs (AMD EPYC)."]}